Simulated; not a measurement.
{"formula": "Rb2U3RuO12", "space_group": "R-3m", "property": "effective masses", "method": {"name": "r²SCAN without spin–orbit coupling or phonons, as the bare bands' conductivity masses, averaged over each edge's carriers at 300 K", "program": "The DFT code and BoltzTraP2 26.3.1"}, "notes": ["A carrier's mass is the harmonic mean over directions.", "The distance to the next band is the least at one k-point, among the states within 0.1 eV of the edge.", "The masses are averaged over magnetic domains.", "The moments are held in their order, which a real crystal may have lost at 300 K. Another order, even of nearly the same energy, can halve or double a heavy mass.", "Values are capped at 50 mₑ. A heavier mass is only rough, and the interpolation's noise can make it far too light.", "In reality an actinide's 5f bands are much changed by spin–orbit coupling and by correlation, which are left out, so the figures for any edge that is made of them are only a rough guide.", "The remaining notes are on the crystal's structure and ground state.", "The magnetic orders were compared without spin–orbit coupling, which is strong on Ru, and can change which is lowest.", "r²SCAN can choose the wrong magnetic order, or give one to a crystal that really has none."], "caution": "Some of these results are doubtful; see the notes after them.", "structure": {"cell": {"a": 7.865, "c": 17.961}, "sites": [["Rb", "6c", 0, 0, 0.3669], ["U", "9d", 0.5, 0, 0.5], ["Ru", "3a", 0, 0, 0], ["O", "18h", 0.1198, 0.8802, 0.9391], ["O", "18h", 0.1274, 0.8726, 0.1955]], "relaxed_in": "r²SCAN", "starting_structure": "a calculated one from the Alexandria database"}, "values": {"electron_mass_mₑ": 3.6, "electron_masses_by_direction_mₑ": {"in the ab plane": 6.5, "along c": 1.9}, "electron_density_of_states_mass_mₑ": 7.1, "effective_density_of_conduction_states_at_300_K_per_cm3": 4.7e+20, "distance_to_the_next_conduction_band_of_its_spin_eV": 0.01, "hole_mass_mₑ": 4.0, "hole_masses_by_direction_mₑ": {"in the ab plane": 2.8, "along c": "over 50"}, "hole_density_of_states_mass_mₑ": 7.0, "effective_density_of_valence_states_at_300_K_per_cm3": 4.6e+20, "distance_to_the_next_valence_band_of_its_spin_eV": 0.52}, "ground_state": {"method": "r²SCAN", "program": "dft", "energy_above_hull_meV_per_atom": 58, "magnetic_order": "antiferromagnetic"}, "notes_on_the_results": {"notes": ["Holes: 2.76 mₑ in the ab plane and 56 along c, with a harmonic mean of 4.04. Their density-of-states mass, with all bands and valleys, is 6.95 mₑ. At the edge's own wavevector, the next band of its spin lies 0.58 eV lower. Among the states within 0.1 eV of the edge, that vertical distance falls to about 0.52 eV.", "The gap of these bands, 0.49 eV, is well under HSE06's, 1.91, but HSE06 can overstate the gaps of such compounds, so either may be the nearer.", "The real crystal may be a metal, without these band edges.", "The magnetic cell is twice as large as the crystal's primitive cell. That folds the bands, so the next band can be the same one, brought from another wavevector.", "The remaining notes are on the crystal's structure and ground state.", "In its magnetic order, a distortion strains the crystal by up to 0.4% and shifts atoms by up to 0.07 Å, which is averaged out in the structure that is given.", "The ground state's band edges weren't searched for again with spin–orbit coupling, so its gap with that may be too wide.", "Without a U, the gap in r²SCAN of a compound with moments on an open d shell can be several times too narrow."], "on_the_method": {"known_error": "We have no test on magnets or on bands as narrow as its electrons' and holes', whose masses depend strongly on the functional, and whose real carriers often hop as small polarons."}}, "run_times": {"this_property": ["r²SCAN single point with band energies, 6 runs (36 atoms, 108 k-points, spin-polarised): from 77 s (bands at 1 k-point) to 13 min (bands at 320 k-points) on 16 vCPUs (Intel Xeon), summing to 35 min.", "BoltzTraP2, band interpolation and Boltzmann transport (36 atoms, 18 bands, 475 irreducible k-points): 6 s on 4 vCPUs (AMD EPYC).", "Together these used 9.4 vCPU-hours."]}}